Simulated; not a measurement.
{"formula": "CrV3O8", "space_group": "Cm", "property": "effective masses", "method": {"name": "r²SCAN+U without spin–orbit coupling or phonons, as the bare bands' conductivity masses, averaged over each edge's carriers at 300 K", "program": "The DFT code and BoltzTraP2 26.3.1"}, "notes": ["A carrier's mass is the harmonic mean over directions.", "The distance to the next band is the least at one k-point, among the states within 0.1 eV of the edge.", "A density-of-states mass is that of one band with both spins which would hold as many carriers.", "The moments are held in their order, which a real crystal may have lost at 300 K. Another order, even of nearly the same energy, can halve or double a heavy mass.", "Values are capped at 50 mₑ. A heavier mass is only rough, and the interpolation's noise can make it far too light.", "These masses can depend strongly on the U, and with the same U two codes differed by a quarter in one of our tests. Real carriers in such a crystal may hop as small polarons, which are left out.", "Coordinates of k are in the reciprocal axes of the conventional cell.", "The remaining notes are on the crystal's structure and ground state.", "In our tests on oxides, the gap in r²SCAN with a U missed measured ones by 0.5 eV on average, and was about as often too wide as too narrow.", "r²SCAN+U can choose the wrong magnetic order, or give one to a crystal that really has none."], "caution": "Some of these results are doubtful; see the notes after them.", "values": {"electron_mass_mₑ": 2.4, "electron_masses_by_direction_mₑ": {"along b": 0.93, "at 25° from the normal to the ab plane": 6.6, "along [10−1]": 26}, "electron_density_of_states_mass_mₑ": 4.6, "effective_density_of_conduction_states_at_300_K_per_cm3": 2.5e+20, "conduction_bottom_at": "near k = (0.99, 0.31, −0.5)", "distance_to_the_next_conduction_band_of_its_spin_eV": 0.2, "distance_to_the_conduction_bottom_of_the_other_spin_eV": 0.86, "hole_mass_mₑ": 5.9, "hole_masses_by_direction_mₑ": {"along b": 2.3, "at 11° from [101]": 14, "at 24° from [10−1]": "over 50"}, "hole_density_of_states_mass_mₑ": 9.1, "effective_density_of_valence_states_at_300_K_per_cm3": 6.9e+20, "valence_top_at": "zone-boundary point k = (0.5, 0.5, −0.5)", "distance_to_the_next_valence_band_of_its_spin_eV": 0.71, "distance_to_the_valence_top_of_the_other_spin_eV": 2.4}, "structure": {"cell": {"a": 11.92, "b": 3.757, "c": 6.352, "beta": 106.76}, "sites": [["Cr", "2a", 0, 0, 0], ["V", "2a", 0.1068, 0, 0.5846], ["V", "2a", 0.3041, 0, 0.0112], ["V", "2a", 0.4109, 0, 0.5981], ["O", "2a", 0.0682, 0, 0.3146], ["O", "2a", 0.157, 0, 0.9638], ["O", "2a", 0.2633, 0, 0.6785], ["O", "2a", 0.3503, 0, 0.3265], ["O", "2a", 0.4652, 0, 0.9557], ["O", "2a", 0.5754, 0, 0.62], ["O", "2a", 0.841, 0, 0.0206], ["O", "2a", 0.9512, 0, 0.6654]], "relaxed_in": "r²SCAN+U (U = 1 eV on Cr and 1 eV on V)", "starting_structure": "a calculated one from the Alexandria database"}, "ground_state": {"method": "r²SCAN+U", "program": "dft", "energy_above_hull_meV_per_atom": 28, "magnetic_order": "ferromagnetic"}, "notes_on_the_results": {"notes": ["Holes, whose edge lies at the zone-boundary point k = (0.5, 0.5, −0.5): 2.30 mₑ along b, 14.5 at 11° from [101] and 190 at 24° from [10−1], with a harmonic mean of 5.91. Their density-of-states mass, that of one band with both spins which would hold as many carriers as all their valleys do, is 9.14 mₑ. At the edge's own wavevector, the next band of its spin lies 0.79 eV lower. Among the states within 0.1 eV of the edge, that vertical distance falls to about 0.71 eV. The other spin's edge lies about 2.40 eV lower.", "HSE06 puts the conduction bottom near k = (0.74, 0.37, −0.48), so the electrons' masses may differ from these.", "HSE06 puts the valence top at zone-boundary point k = (0.5, 0.5, 0), so the holes' masses may differ from these.", "The gap of these bands, 0.13 eV, is well under HSE06's, 0.70, but HSE06 can overstate the gaps of such compounds, so either may be the nearer.", "The real crystal may be a metal, without these band edges.", "The remaining notes are on the crystal's structure and ground state.", "Learned potentials relaxed some other structures of this formula and put them higher, and DFT didn't calculate them, so one may still be lower."], "on_the_method": {"known_error": "We have no test on magnets or on bands as narrow as its holes', whose masses depend strongly on the functional and the U, and whose real carriers often hop as small polarons."}}, "run_times": {"this_property": ["r²SCAN+U single point with band energies, 6 runs (12 atoms, 288 k-points, spin-polarised): from 17 s (bands at 1 k-point) to 41 s (bands at 320 k-points) on 16 vCPUs (AMD EPYC), summing to 3.1 min.", "BoltzTraP2, band interpolation and Boltzmann transport (12 atoms, 3 bands, 629 irreducible k-points): 9 s on 4 vCPUs (AMD EPYC).", "Together these used 50 vCPU-minutes."]}}